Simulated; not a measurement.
{"formula": "Ti2Co3Pt3", "space_group": "Pmmm", "property": "optical response and colour of a metal", "method": {"name": "r²SCAN", "program": "dft", "known_error": "In our tests on 21 metals, its reflectance near 633 nm missed the measured one by 4 percentage points in the median, but by 19 to 28 in copper, TiN and AuAl₂, and in an earlier test by 38 in VN."}, "notes": ["The spectrum is that of independent particles, without local fields or spin–orbit coupling. The free electrons' damping isn't calculated, but taken as 0.1 eV. The transitions between bands are smeared by 0.1 eV, and their lifetimes, which would smooth peaks and dips, are left out.", "A reflectance is a flat surface's at normal incidence, and the colour is that of its mirror reflection in daylight. They and ε are means over polarisations. The film is free-standing and has that mean ε, and the sunlight is AM1.5G. The sphere is far smaller than the wavelength, and a value for a range is a mean over photon energy.", "These are the figures of the magnetic order that is given, and can change much with that order. The plasma energy and colour can be far off if the moments are false.", "The lowest plasmon is taken as the first energy at which ε₁ rises through zero with an ε₂ under 2, or under 5 if that zero is sharp. The strongest peak of energy loss can lie far higher. Over 8 eV ε₁ often grazes zero, so the plasmon can be many eV wide, and another zero could have counted. Its energy hasn't been tested against measurement.", "The remaining notes are on the crystal's structure and ground state.", "r²SCAN puts the magnetic metals Cr, Fe and Co too low in energy beside many of their compounds, so one that has been made can seem unstable, most of all where that element is among its competing phases.", "r²SCAN can give a metal moments that are too large, or that the real one lacks, and can choose the wrong order."], "structure": {"cell": {"a": 3.746, "b": 3.781, "c": 7.573}, "sites": [["Ti", "2q", 0, 0, 0.2374], ["Co", "1b", 0.5, 0, 0], ["Co", "1e", 0, 0.5, 0], ["Co", "1g", 0, 0.5, 0.5], ["Pt", "1d", 0.5, 0, 0.5], ["Pt", "2t", 0.5, 0.5, 0.242]], "relaxed_in": "r²SCAN", "starting_structure": "a calculated one from the Alexandria database"}, "values": {"unscreened_plasma_energy_of_free_electrons_eV": 3.36, "least_unscreened_plasma_energy_over_polarisations_eV": 2.66, "polarisation_of_plasmon_and_onset": "along a", "lowest_plasmon_eV": 11.76, "interband_onset_eV": null, "reflectance_percent": {"450 nm": 65, "550 nm": 66, "633 nm": 66, "650 nm": 66}, "permittivity_at_633_nm": {"ε1": 10, "ε2": 54}, "interband_ε2": {"0.5 eV": 17, "0.75 eV": 15, "1 eV": 18, "1.25 eV": 23, "1.5 eV": 41, "2 eV": 52, "3 eV": 26, "5 eV": 7.6}, "colour_CIELAB": {"L*": 85, "a*": 0, "b*": 1, "C*": 1}, "sunlight_absorbed_by_an_opaque_piece_percent": 39, "daylight_through_a_10_nm_film_percent": 8, "width_of_hyperbolic_range_eV": 0.0, "absorption_of_a_small_sphere_in_water_um2_per_um3": {"400 to 700 nm": 7.0, "700 to 1350 nm": 1.6}, "mean_interband_ε2_from_800_to_2500_nm": 22}, "ground_state": {"method": "r²SCAN", "program": "dft", "energy_above_hull_meV_per_atom": 6, "magnetic_order": "ferrimagnetic"}, "notes_on_the_results": {"notes": ["The free electrons' plasma energy is 3.36 eV (3.8 along a, 3.5 along b and 2.7 along c). The plasmon is given for light polarised along a, where the crystal conducts best. That polarisation's ε₁ first rises through zero at 0.65 eV, but with an ε₂ of 21 that is too damped to count as a plasmon. The lowest zero that is sharp, or has little loss, is the plasmon at 11.76 eV.", "Up to 8 eV, the mean ε₂ of the transitions between bands has a local peak of 56 at 1.8 eV. For light polarised along a, the ε₂ of the transitions between bands is already over 1 at 0.3 eV, the lowest energy that is looked at, so no onset is given. A clear window, in which it stays under 1 just above the plasmon, is looked for only where the plasmon lies under 5 eV.", "At 633 nm, depending on the polarisation, it reflects 67% along a, 65% along b and 67% along c, a contrast of 2 points.", "The absorption of a small sphere of it in water has no strong, clear peak between 0.5 and 5 eV, but rises to 68 μm² per μm³ by 5 eV. The sphere's plasmon needs ε₁ near −3.5 and a small ε₂.", "From 2.14 eV to 2.44 eV, ε₁ is negative for one polarisation and positive for another, and that is the widest of several such stretches. But to count as hyperbolic it has to be larger in size than ε₂ in both, and no such range is 0.05 eV wide. Within that stretch it comes nearest at 2.21 eV, where ε is −3.3 + 46i along a, 2.8 + 44i along b and −0.10 + 47i along c."]}, "run_times": {"this_property": ["r²SCAN single point with independent-particle optics (8 atoms, 800 k-points, 400-point k-mesh for the optics, 142 bands, k·p interpolation between the k-points, spin-polarised): 58 s on 16 vCPUs (AMD EPYC)."]}}